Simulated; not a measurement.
{"formula": "NaSbS2", "space_group": "C2/c", "property": "point defect", "of": {"defect": "Sb on Na's site"}, "method": {"name": "r²SCAN supercell at one k-point, searched from several starting structures in PBEsol, corrected for its size, and set against HSE06's band edges", "program": "VASP 6.6.1, with our DFT code for the band edges and the permittivity, and pydefect 0.10.1 for the correction", "known_error": "This sort of defect wasn't checked systematically, but donors' levels deeper than 0.1 eV were 0.4 eV from measured ones on average, and anion vacancies' 0.6 eV; formation energies were 0.5 eV off for Schottky and Frenkel pairs, nearly all in halides, and a like calculation of neutral oxygen vacancies was 0.8 eV off."}, "notes": ["Charges from +4 to +2 were calculated, in a supercell of 48 atoms whose images lie 10.8 Å apart. There, at one mean-value k-point, away from Γ, VASP relaxed ten defect structures with PBEsol, and then, with r²SCAN, the best at each charge that the defect held. A relaxation stops, often at its first step in the second functional, once it is predicted to gain under 4 meV more in the first or 8 meV in the second, and that gain is counted. One that runs out of steps may have up to 50 meV left. The size correction (after Kumagai and Oba) uses a static permittivity of 9 to 54 by axis.", "Only the nearest neighbours are listed, so longer bonds may be left out.", "The remaining notes are on the crystal's structure and ground state.", "The gap in r²SCAN is typically 20 to 30% too narrow, by our tests."], "caution": "Some of these results are doubtful; see the notes after them.", "structure": {"cell": {"a": 8.285, "b": 8.328, "c": 6.863, "beta": 124.58}, "sites": [["Na", "4e", 0, 0.1343, 0.25], ["Sb", "4e", 0, 0.6015, 0.25], ["S", "8f", 0.2213, 0.4114, 0.2407]], "relaxed_in": "r²SCAN", "starting_structure": "a measured one from the Crystallography Open Database"}, "values": {"host_band_gap_eV": 1.57, "stable_charges": [2, 1, 0], "further_charges_may_be_stable": true, "transition_levels": [{"charges": "+2/+1", "above_valence_band_eV": 1.48, "below_conduction_band_eV": 0.1, "kind": "shallow donor"}, {"charges": "+1/0", "above_valence_band_eV": 1.55, "below_conduction_band_eV": 0.02, "kind": "shallow donor"}], "formation_energy_with_fermi_level_at_valence_band_top_eV": {"+2": -0.63, "+1": 0.85, "0": 2.4}, "formation_energy_with_fermi_level_in_mid_gap_eV": 0.95, "growth_for_these_energies": {"favours_the_defect": "most", "chemical_potentials_from_elements_at_0_K_eV": {"Sb": 0.0, "Na": -2.22}, "in_equilibrium_with": ["elemental Sb", "solid Sb₂S₃ from the Materials Project"]}, "opposite_growth": {"chemical_potentials_from_elements_at_0_K_eV": {"Sb": -0.92, "Na": -1.98}, "in_equilibrium_with": ["solid Na₃SbS₄"], "adds_to_formation_energy_eV": 1.16}}, "ground_state": {"method": "r²SCAN", "program": "our DFT code", "energy_above_hull_meV_per_atom": 0, "magnetic_order": "none"}, "notes_on_the_results": {"notes": ["Aligned by the mean electrostatic potential, HSE06's valence-band top lies 0.24 eV below r²SCAN's, and its conduction-band bottom 0.16 eV above r²SCAN's, whose gap is 1.18 eV with the supercell's settings. These values leave out spin–orbit coupling, which narrows the ground state's gap by 0.05 eV. Unless it is said below, a deep level stays put while those edges move, so its depth changes by that edge's shift.", "The level (+2/+1) is shallow: no supercell had that charge, and a hydrogen-like model with a calculated band mass of 0.49 free-electron masses binds it by roughly 0.097 eV. The level (+1/0) is shallow: no supercell had that charge, and a hydrogen-like model with a calculated band mass of 0.49 free-electron masses binds it by roughly 0.024 eV.", "At a charge of +2, it has 6 S at 2.73 to 2.85 Å, where Na had 6 S at 2.92 to 2.97 Å.", "No run was made at a charge of +1 and 0, so a deeper state there isn't ruled out. No run was made at a negative charge, since the search stops where PBEsol shows no level of the defect's own for more electrons, so such a state isn't ruled out.", "With the Fermi level less than 0.31 eV above the valence-band top its energy is below zero, so it would form until it had pushed the Fermi level back.", "The remaining notes are on the crystal's structure and ground state.", "The crystal's relaxation began in space group P-1 with 8 atoms in the primitive cell, and ended within 0.03 Å of the higher symmetry of space group C2/c."]}, "run_times": {"this_property": ["Our DFT code, r²SCAN single point, 2 runs (8 atoms): 5 s (4×4×4 k-mesh) and 21 s (240 k-points) on 4 vCPUs (Intel Xeon 6975P-C).", "Our DFT code, r²SCAN single point with band energies, 2 runs (8 atoms): 7 s (100 k-points, bands at 4 k-points) and 15 s (4×4×4 k-mesh, bands at 198 k-points) on 4 vCPUs (Intel Xeon 6975P-C).", "Our DFT code, HSE06 single point with band energies (8 atoms, 100 k-points, bands at 2 k-points): 1.7 min on 16 vCPUs (AMD EPYC).", "Our DFT code, r²SCAN DFPT Γ-point phonons, permittivity and Born charges with their ground state (8 atoms, 150 k-points, 448-point k-mesh for the density and further k-points of its own for the field's response): 2.0 min on 16 vCPUs (AMD EPYC).", "pydefect, finite-size charge corrections, 11 runs: 2 to 3 s each on 4 vCPUs (AMD EPYC), summing to 23 s.", "Its runs, timed or not, include those on the perfect crystal, and any on an element, but not those behind its hull of competing phases."]}}